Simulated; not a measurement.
{"formula": "V2Rh3Ir3", "space_group": "Amm2", "property": "Mössbauer parameters", "of": {"nucleus": "193Ir"}, "method": {"name": "r²SCAN", "program": "dft", "known_error": "These runs use's own PAW data, which differ from the ground state's."}, "notes": ["Spin–orbit coupling is left out, which can move the gradients at and beside Ir. In our tests it moved some heavy elements' by next to nothing, and Bi's in Bi₂Se₃ by over half."], "values": {"sites": {"Ir1": {"isomer_shift_mm_per_s": 1.0, "quadrupole_splitting_mm_per_s": -1.64, "Vzz_1e21_V_per_m2": -10.6, "asymmetry": 0.19, "Vzz_axis": "along a"}, "Ir2": {"isomer_shift_mm_per_s": 0.97, "quadrupole_splitting_mm_per_s": 1.36, "Vzz_1e21_V_per_m2": 8.22, "asymmetry": 0.69, "Vzz_axis": "at 76° to its shortest bond (to V)"}}, "mean_isomer_shift_mm_per_s": 0.98}, "structure": {"cell": {"a": 4.304, "b": 5.401, "c": 9.356}, "sites": [["V", "2a", 0, 0, 0], ["V", "2b", 0.5, 0, 0.3335], ["Rh", "2a", 0, 0, 0.4997], ["Rh", "4e", 0.5, 0.2494, 0.0821], ["Ir", "2b", 0.5, 0, 0.8342], ["Ir", "4d", 0, 0.2483, 0.2497]], "relaxed_in": "r²SCAN", "starting_structure": "a calculated one from the Open Quantum Materials Database"}, "ground_state": {"method": "r²SCAN", "program": "dft", "energy_above_hull_meV_per_atom": 0, "magnetic_order": "none"}, "notes_on_the_results": {"notes": ["The parameters are for atoms at rest. Velocities are for the γ ray of 73 keV. The splitting has the sign of eQVzz, for the ground level's tabulated quadrupole moment Q of +751 mb (Stone, IAEA, INDC(NDS)-0833, 2021). A site's number counts its element's sites in the structure's order.", "By Löwdin's projections in the DFT code, Ir1's d orbitals hold 7.87 electrons, and dxy + dx²−y² − (dxz + dyz)/2 − dz² is +0.03, with z along the axis of Vzz; Ir2's d orbitals hold 7.88 electrons, and dxy + dx²−y² − (dxz + dyz)/2 − dz² is −0.02, with z along the axis of Vzz. These counts move charge from anions to cations, so they compare only between sites with like neighbours, and to about 0.03 electron. A positive imbalance makes Vzz more positive, but uneven p orbitals, which aren't counted, often outweigh it.", "The isomer shift is against Ir metal, from the density at the nucleus by a straight line that is fitted to the measured shifts of 7 sites. So few sites make the known error itself unsure, and five of them are complex ions, which we calculated in salts of our own choice."]}, "run_times": {"this_property": ["r²SCAN single point with electric field gradients (8 atoms, 3,510 k-points): 5.8 min on 4 vCPUs (Intel Xeon).", "r²SCAN single point with electric field gradients on a coarser k-mesh as a check (8 atoms, 1,728 k-points): 79 s on 4 vCPUs (Intel Xeon).", "r²SCAN single point (8 atoms, 864 k-points): 61 s on 4 vCPUs (AMD EPYC).", "Together these used 33 vCPU-minutes."]}}